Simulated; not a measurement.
{"formula": "Rb3InBr6", "space_group": "P2_1/c", "property": "relaxed structure and formation energy", "method": {"name": "r²SCAN+rVV10", "program": "dft"}, "notes": ["The hull is built from a list of measured and predicted phases of these elements, in the same method. Most of those were relaxed by a learned potential and then loosely by DFT, which in a few left the potential's cell as it was.", "A label such as Rb1 counts that element's sites, in the structure's order.", "The formation energy is relative to bcc Rb, fcc In and solid Br₂.", "The gap of a halide in r²SCAN+rVV10 is typically 25 to 35% too narrow, by our tests."], "values": {"formation_energy_eV_per_atom": -1.618, "energy_above_hull_meV_per_atom": 31, "cohesive_energy_eV_per_atom": 3.02, "band_gap_eV": 3.39, "gap_is_direct": false, "least_direct_gap_eV": 3.51, "density_g_per_cm3": 3.86, "volume_Å3_per_atom": 36.58, "magnetic_order": "none", "dimensions_of_bonding": 3, "is_polar": false, "nearest_neighbours_Å": {"In–Br": 2.68, "Rb–Br": 3.28}, "neighbours": {"Rb1": "6 Br (2 at 3.28 and 4 at 3.33 Å) [RbBr₆ octahedron, angles 86 to 94°]", "Rb2": "8 Br at 3.39 to 3.94 Å [1 more Br at 4.58 Å]", "In": "6 Br (2 at 2.68, 2 at 2.69 and 2 at 2.71 Å) [InBr₆ octahedron]", "Br1": "1 In at 2.69 Å and 4 Rb at 3.33 to 3.93 Å", "Br2": "1 In at 2.71 Å and 4 Rb at 3.33 to 3.94 Å", "Br3": "1 In at 2.68 Å and 3 Rb (1 at 3.28, 1 at 3.39 and 1 at 3.41 Å)"}, "lowest_mixture_of_other_formulas": [{"formula": "Rb3In2Br9", "space_group": "P6_3/mmc", "share_of_atoms": 0.7, "formation_energy_eV_per_atom": -1.471, "structure_is_from": "Alexandria"}, {"formula": "RbBr", "space_group": "Pm-3m", "share_of_atoms": 0.3, "formation_energy_eV_per_atom": -1.985, "structure_is_from": "the Materials Project"}], "energy_above_that_mixture_meV_per_atom": 8}, "structure": {"cell": {"a": 7.657, "b": 8.467, "c": 13.551, "beta": 123.6}, "sites": [["Rb", "2a", 0, 0, 0], ["Rb", "4e", 0.2168, 0.0892, 0.7538], ["In", "2d", 0.5, 0, 0.5], ["Br", "4e", 0.1568, 0.1605, 0.4497], ["Br", "4e", 0.2869, 0.7231, 0.4392], ["Br", "4e", 0.3933, 0.0367, 0.2771]], "relaxed_in": "r²SCAN+rVV10", "before_relaxation": {"source": "a calculated one from the Alexandria database", "space_group": "P2_1/c", "cell": {"a": 8.101, "b": 8.554, "c": 14.015, "beta": 124.6}, "sites": [["Rb", "2a", 0, 0, 0], ["Rb", "4e", 0.2185, 0.0733, 0.746], ["In", "2d", 0.5, 0, 0.5], ["Br", "4e", 0.1774, 0.1736, 0.449], ["Br", "4e", 0.2691, 0.7337, 0.4315], ["Br", "4e", 0.3978, 0.0449, 0.2805]]}}, "notes_on_the_results": {"notes": ["DFT reaches this structure both by itself and after a learned potential has taken the relaxation's first steps. No distortion of lower symmetry was looked for, except any that an order of spins or orbitals brings, so the crystal may be unstable against one.", "The crystal lies 31 meV per atom above another structure of this formula, one built by analogy with a form of Rb₃BiBr₆, in space group Pnma. That structure has a formation energy of −1.648 eV per atom and 34.7 Å³ per atom, and is listed with 80 atoms in its primitive cell. On its own mesh of k-points, that structure's gap is 3.1 eV in r²SCAN+rVV10.", "The RbBr in the mixture lies 3 meV per atom below its usual form, which is in space group Fm-3m (COD 9009737).", "No moments survive from a start with parallel spins.", "The band gap is indirect, from the zone-boundary point k = (0.5, 0, 0) to Γ. The least direct gap lies at Γ. Here k is in the reciprocal axes of the conventional cell."], "on_the_method": {"known_error": "On compounds with a large volume per atom in our tests, it missed measured formation enthalpies by 0.06 eV per atom and volumes by 1.7% on average. Its competing phases and elements may have used any of our builds. Put on one zero, their energies agreed within 0.13 meV per atom in nine of ten, but about one magnetic run in fifty ended in another state."}}, "run_times": {"relaxation_and_ground_state": ["The learned potential PET-MAD, first guess at the structure, which DFT may not use (20 atoms): 13 s on 4 vCPUs (AMD EPYC).", "r²SCAN+rVV10 single point, 2 runs (20 atoms, spin-polarised): 7 s (12 k-points) and 17 s (18 k-points) on 16 vCPUs.", "r²SCAN+rVV10 relaxation, 3 runs (20 atoms): from 9 s (18 k-points, 6 steps) to 15 s (8 k-points, 5 steps) on 16 vCPUs, summing to 34 s.", "r²SCAN+rVV10 single point with band energies, 2 runs (20 atoms, 18 k-points): 12 s (bands at 56 k-points) and 12 s (bands at 43 k-points) on 16 vCPUs.", "Together these used 23 vCPU-minutes."]}}